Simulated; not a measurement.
{"formula": "Sc8PtZn2", "space_group": "C2/m", "property": "magnetic ordering temperature, exchange couplings and magnons", "method": {"name": "r²SCAN linear response, with a classical Monte Carlo", "program": "The DFT code and UppASD 6.0.2"}, "notes": ["The spins are turned slightly, with all the electrons free to relax, and the energy is mapped on E = −Σ J e·e over pairs of unit vectors, so a positive J favours parallel spins.", "The Curie–Weiss temperature is much rougher than an ordering temperature, and can have the wrong sign where couplings compete.", "A coupling's neighbours are the number of such pairs that an atom of its first site has, on average.", "An element's sites are numbered as they come in the structure.", "The values leave out spin–orbit coupling."], "caution": "Some of these results are doubtful; see the notes after them.", "structure": {"cell": {"a": 16.175, "b": 4.796, "c": 6.408, "beta": 110.46}, "sites": [["Sc", "4i", 0.0922, 0, 0.446], ["Sc", "4i", 0.1648, 0, 0.9681], ["Sc", "4i", 0.3028, 0, 0.6966], ["Sc", "4i", 0.4768, 0, 0.2197], ["Pt", "2a", 0, 0, 0], ["Zn", "4i", 0.3221, 0, 0.2991]], "relaxed_in": "r²SCAN", "starting_structure": "a calculated one from the Alexandria database"}, "values": {"curie_temperature_K": 41, "mean_field_temperature_K": 70, "curie_weiss_temperature_K": 65, "model_keeps_the_order": true, "magnon_bandwidth_meV": 179, "mean_spins_with_what_they_induce_μB": {"Sc1": 0.59, "Sc4": 0.13}, "chief_couplings": [{"pair": "Sc1–Sc4", "distance_Å": 3.07, "neighbours": 2, "J_meV": 2.28}, {"pair": "Sc1–Sc4", "distance_Å": 3.64, "neighbours": 2, "J_meV": 2.26}, {"pair": "Sc4–Sc4", "distance_Å": 3.16, "neighbours": 1, "J_meV": -0.6}, {"pair": "Sc4–Sc4", "distance_Å": 3.4, "neighbours": 1, "J_meV": 1.23}, {"pair": "Sc1–Sc1", "distance_Å": 3.29, "neighbours": 1, "J_meV": 5.71}, {"pair": "Sc1–Sc1", "distance_Å": 5.46, "neighbours": 2, "J_meV": 2.02}, {"pair": "Sc1–Sc1", "distance_Å": 5.81, "neighbours": 2, "J_meV": 1.06}, {"pair": "Sc1–Sc1", "distance_Å": 8.61, "neighbours": 1, "J_meV": 3.11}]}, "ground_state": {"method": "r²SCAN", "program": "dft", "energy_above_hull_meV_per_atom": 62, "magnetic_order": "ferromagnetic", "kind_of_order_is_decided_in_this_method": false}, "notes_on_the_results": {"notes": ["No d or f shell in it has a moment of over 0.25 μB, so the model takes the atoms with the largest moments for its spins. Such moments needn't act as rigid spins, so its temperatures may be far off.", "In this calculation it is a metal. The moment on Sc3 (0.17 μB) counts as induced, and not as a spin. Induced moments are by Hirshfeld's partitioning.", "All of one atom's couplings add up to: Sc1 +22.4, Sc4 +9.31 meV. The model fades them out between 12 and 24 Å, and each sum is of the faded ones, though the chief couplings are given whole.", "In the model this order is stable against every small turn, so no spiral, canting or other order lies lower.", "Moments this small change their size as they turn, which the model leaves out, so the temperatures may be wrong by a factor of two or more. Couplings that oppose this order cancel 36% of those that favour it. The Monte Carlo's figure is sensitive to errors in that share.", "The magnons are from linear spin-wave theory without anisotropy, and the stiffness D of ħω = Dq² is 144 meV Å², the geometric mean of three principal values that run from 43 to 450. That is an exchange stiffness A of 0.36 pJ/m. But the long waves depend too much on distant couplings for that to be given as a value. The higher magnons would be broadened by the electrons' spin flips. The model holds these small moments at a fixed size, so its magnons may be far off.", "The response is on a k-mesh of 384 points, with a smearing of 0.1 eV.", "A metal's distant couplings converge slowly. In our test on 142 metals of up to 16 atoms, by the force theorem, a k-mesh 1.5 times as fine, with the couplings faded out by 36 Å, changed the mean-field temperature by a median 1%. It changed those stiffnesses and magnon speeds that we would give as values by a median 3%, and one in ten by over 14%, and it reversed the order's stability against small turns in 9 of the metals.", "The remaining notes are on the crystal's structure and ground state.", "The magnetic order is undecided, since the lowest states are too close to rank with confidence. DFT often gives a metal weak moments that the real one lacks, so this one's may not be real."]}, "run_times": {"this_property": ["r²SCAN single point (11 atoms, 72 k-points, spin-polarised, light settings): 62 s on 4 vCPUs (Intel Xeon).", "r²SCAN single point with exchange couplings (11 atoms, 384 k-points, spin-polarised): 39 min on 16 vCPUs (Intel Xeon).", "UppASD, classical Heisenberg Monte Carlo temperature scan with the model's ground state and spin waves (4 spins and 1,956 couplings per cell, supercells of some thousands of spins): 8.4 min on 2 vCPUs (AMD EPYC).", "Together these used 11 vCPU-hours."]}}